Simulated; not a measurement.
{"formula": "Y2CS", "space_group": "R3m", "property": "band gap", "method": {"name": "HSE06, without phonons or spin–orbit coupling, but for the values that name the coupling", "program": "dft", "known_error": "In our tests on 150 semiconductors to which it gave 1 to 4 eV, HSE06 missed the measured gap by 0.3 eV on average, and was up to about 1 eV too narrow in ionic ones."}, "notes": ["Coordinates of k are in the reciprocal axes of the conventional cell."], "values": {"band_gap_eV": 1.07, "gap_type": "direct", "valence_top_at": "zone-boundary point k = (0, 0.5, 1)", "conduction_bottom_at": "zone-boundary point k = (0, 0.5, 1)", "least_direct_gap_eV": 1.07, "band_gap_with_spin_orbit_eV": 1.07}, "structure": {"cell": {"a": 3.681, "c": 19.599}, "sites": [["Y", "3a", 0, 0, 0], ["Y", "3a", 0, 0, 0.1951], ["C", "3a", 0, 0, 0.5966], ["S", "3a", 0, 0, 0.7657]], "relaxed_in": "r²SCAN", "starting_structure": "a calculated one from the Alexandria database"}, "ground_state": {"method": "r²SCAN", "program": "dft", "energy_above_hull_meV_per_atom": 90, "band_gap_eV": 0.66, "magnetic_order": "none"}, "notes_on_the_results": {"notes": ["Spin–orbit coupling doesn't change the gap in r²SCAN on this structure, and so is taken not to change HSE06's.", "The remaining notes are on the crystal's structure and ground state.", "The crystal lies 90 meV per atom above another structure of this formula, one from Alexandria in space group R-3m."]}, "run_times": {"this_property": ["HSE06 single point with band energies (4 atoms, 256 k-points, bands at 1 k-point): 24 s on 16 vCPUs (Intel Xeon).", "r²SCAN+SOC single point with band energies (4 atoms, 242 k-points, with a search for the band edges over many further k-points): 6 s on 16 vCPUs (Intel Xeon).", "Together these used 8.0 vCPU-minutes.", "Of these, the runs added for a study of the band edges with spin–orbit coupling (methods run: r²SCAN+SOC) used 96 vCPU-seconds.", "A calculation may also rest on runs that weren't added for it."]}}